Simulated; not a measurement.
{"formula": "C14H13BrN2PdS", "space_group": "P-1", "property": "effective masses", "method": {"name": "r²SCAN+rVV10 without spin–orbit coupling or phonons, as the bare bands' conductivity masses, averaged over each edge's carriers at 300 K", "program": "The DFT code and BoltzTraP2 26.3.1"}, "notes": ["A carrier's mass is the harmonic mean over directions.", "The distance to the next band is the least at one k-point, among the states within 0.1 eV of the edge.", "A density-of-states mass gives the effective density of states at 300 K, and can lie under the conductivity mass where a band isn't parabolic.", "Values are capped at 50 mₑ. A heavier mass is only rough, and the interpolation's noise can make it far too light.", "Coordinates of k are in the reciprocal axes of the conventional cell."], "caution": "The crystal's structure or ground state is in some doubt; see the notes after the results.", "values": {"electron_mass_mₑ": 12, "electron_masses_by_direction_mₑ": {"at 2° from a": 4.2, "at 6° from c": "over 50", "at 5° from the normal to the ac plane": "over 50"}, "electron_density_of_states_mass_mₑ": 9.2, "effective_density_of_conduction_states_at_300_K_per_cm3": 7e+20, "conduction_bottom_at": "Γ", "distance_to_the_next_conduction_band_eV": 0.07, "hole_mass_mₑ": 6.7, "hole_masses_by_direction_mₑ": {"at 12° from [1−10]": 3.1, "at 4° from [11−1]": 14, "at 9° from [111]": 19}, "hole_density_of_states_mass_mₑ": 6.5, "effective_density_of_valence_states_at_300_K_per_cm3": 4.2e+20, "valence_top_at": "zone-boundary point k = (0, 0, 0.5)", "distance_to_the_next_valence_band_eV": 0.03}, "structure": {"cell": {"a": 7.158, "b": 8.888, "c": 11.253, "alpha": 106.02, "beta": 93.71, "gamma": 98.32}, "sites": [["N", "2i", 0.2197, 0.0805, 0.0251], ["N", "2i", 0.2613, 0.9414, 0.9885], ["H", "2i", 0.0407, 0.169, 0.564], ["H", "2i", 0.0981, 0.3718, 0.5719], ["H", "2i", 0.1081, 0.4338, 0.378], ["H", "2i", 0.0658, 0.4769, 0.8729], ["H", "2i", 0.1427, 0.3555, 0.1529], ["H", "2i", 0.2227, 0.9803, 0.3993], ["H", "2i", 0.2153, 0.3864, 0.9566], ["H", "2i", 0.2799, 0.2616, 0.5912], ["H", "2i", 0.2399, 0.0817, 0.8061], ["H", "2i", 0.2461, 0.3757, 0.7994], ["H", "2i", 0.2953, 0.9608, 0.5873], ["H", "2i", 0.3759, 0.6912, 0.5226], ["H", "2i", 0.419, 0.5459, 0.6797], ["Pd", "2i", 0.2895, 0.8174, 0.1087], ["C", "2i", 0.1428, 0.2566, 0.5394], ["C", "2i", 0.1375, 0.3163, 0.3329], ["C", "2i", 0.1593, 0.211, 0.4028], ["C", "2i", 0.1547, 0.2728, 0.2068], ["C", "2i", 0.2012, 0.0602, 0.344], ["C", "2i", 0.1953, 0.122, 0.1492], ["C", "2i", 0.2192, 0.0126, 0.2185], ["C", "2i", 0.2073, 0.4489, 0.8859], ["C", "2i", 0.2777, 0.9646, 0.7767], ["C", "2i", 0.2937, 0.8802, 0.8639], ["C", "2i", 0.3061, 0.8951, 0.6548], ["C", "2i", 0.3438, 0.7283, 0.8281], ["C", "2i", 0.3524, 0.7432, 0.6185], ["C", "2i", 0.3741, 0.6609, 0.7054], ["S", "2i", 0.3847, 0.6275, 0.9415], ["Br", "2i", 0.3336, 0.6865, 0.27]], "relaxed_in": "r²SCAN+rVV10", "starting_structure": "a measured one from the Crystallography Open Database"}, "ground_state": {"method": "r²SCAN+rVV10", "program": "dft", "energy_above_hull_meV_per_atom": 255, "magnetic_order": "none"}, "notes_on_the_results": {"notes": ["Electrons, whose edge lies at Γ: 4.24 mₑ at 2° from a, 52 at 6° from c and 220 at 5° from the normal to the ac plane, with a harmonic mean of 11.6. Their density-of-states mass, with all bands and valleys, is 9.18 mₑ. At the edge's own wavevector, the next band lies 0.25 eV higher. Among the states within 0.1 eV of the edge, that vertical distance falls to about 0.07 eV.", "The remaining notes are on the crystal's structure and ground state.", "In our tests on crystals of molecules, so narrow a gap in r²SCAN+rVV10 was typically 25 to 40% narrower than HSE06's."], "on_the_method": {"known_error": "We have no test on crystals of molecules or on bands as narrow as its electrons' and holes', whose masses depend strongly on the functional, and whose real carriers often hop as small polarons."}}, "run_times": {"this_property": ["r²SCAN+rVV10 single point with band energies, 5 runs (64 atoms, 18 k-points): from 7 s (bands at 1 k-point) to 57 s (bands at 320 k-points) on 16 vCPUs (AMD EPYC), summing to 2.9 min.", "BoltzTraP2, band interpolation and Boltzmann transport (64 atoms, 8 bands, 307 irreducible k-points): 4 s on 4 vCPUs (AMD EPYC).", "Together these used 46 vCPU-minutes."]}}